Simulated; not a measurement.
{"formula": "Sb2Se3", "space_group": "Pnma", "property": "the gap in a hybrid made for molecules, with unscreened exchange at long range", "method": {"name": "a long-range corrected hybrid, starting from the crystal as relaxed in r²SCAN+rVV10", "program": "dft", "settings": {"hybrid": "LC-wPBE"}, "run_in": "LC-ωPBE", "as_run": ["The DFT code calculated the crystal as relaxed in r²SCAN+rVV10, with no atom moved, in LC-ωPBE, which has no exact exchange at short range and 100% at long range, on PBE."], "in_general": "CAM-B3LYP (Yanai et al., 2004) and LC-ωPBE (Vydrov and Scuseria, 2006) lack a crystal's screening. Spin–orbit coupling and zero-point motion are left out. Allowing for those, in our tests CAM-B3LYP's gaps were 1 to 3 eV too wide in semiconductors and main-group oxides, and LC-ωPBE's 4 to 5, reaching 5 and 7 with partly filled d shells. CAM-B3LYP was within about 1 eV in alkali halides and alkaline-earth fluorides. The DFT code gives the levels and the moments. Our own scripts find the band edges, taking levels between the k-mesh's points from a like hybrid of shorter range."}, "notes": ["The DFT code calculated the crystal as relaxed in r²SCAN+rVV10, with no atom moved, in LC-ωPBE, which has no exact exchange at short range and 100% at long range, on PBE."], "values": {"band_gap_by_LC-ωPBE_in_eV": 5.2}, "structure": {"cell": {"a": 12.01, "b": 3.989, "c": 11.599}, "sites": [["Sb", "4c", 0.0302, 0.25, 0.1708], ["Sb", "4c", 0.3551, 0.25, 0.9615], ["Se", "4c", 0.053, 0.25, 0.6287], ["Se", "4c", 0.2105, 0.25, 0.306], ["Se", "4c", 0.372, 0.25, 0.5541]], "relaxed_in": "r²SCAN+rVV10", "starting_structure": "a measured one from the Crystallography Open Database"}, "notes_on_the_results": {"notes": ["Band gap (LC-ωPBE): 5.20 eV, indirect, from Γ to a point near k = (0, 0, 0.22). At their nearest, the two edges' k-points lie 0.12 Å⁻¹ apart. The least direct gap is 5.24 eV, at a point near k = (0, 0, 0.18). r²SCAN+rVV10's own gap is 1.11 eV, and its least direct gap is 1.14 eV. Here k is in the reciprocal axes of the conventional cell."]}, "run_times": {"this_calculation": ["LC-ωPBE single point (20 atoms, 32 k-points): 5.4 min on 32 vCPUs (AMD EPYC).", "The DFT code, double-range-separated hybrid single point with band energies (20 atoms, 32 k-points, bands at 4 k-points): 14 min on 32 vCPUs (Intel Xeon).", "Together these used 10 vCPU-hours."]}}